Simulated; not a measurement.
{"formula": "Ca3MnBr8", "space_group": "R-3m", "property": "effective masses", "method": {"name": "r²SCAN+U+rVV10 without spin–orbit coupling or phonons, as the bare bands' conductivity masses, averaged over each edge's carriers at 300 K", "program": "The DFT code and BoltzTraP2 26.3.1", "known_error": "We have no test on magnets, whose masses depend strongly on the functional and the U."}, "notes": ["A carrier's mass is the harmonic mean over directions.", "The distance to the next band is the least at one k-point, among the states within 0.1 eV of the edge.", "The masses are averaged over magnetic domains.", "The moments are held in their order, which a real crystal may have lost at 300 K. Another order, even of nearly the same energy, can halve or double a heavy mass.", "These masses can depend strongly on the U, and with the same U two codes differed by a quarter in one of our tests. Real carriers in such a crystal may hop as small polarons, which are left out.", "The remaining notes are on the crystal's structure and ground state.", "In our tests on five chlorides and bromides, the gap in r²SCAN with a U was up to 1.5 eV too narrow.", "r²SCAN+U+rVV10 can choose the wrong magnetic order, or give one to a crystal that really has none."], "values": {"electron_mass_mₑ": 0.76, "electron_masses_by_direction_mₑ": {"in the ab plane": 0.59, "along c": 1.7}, "electron_density_of_states_mass_mₑ": 0.73, "effective_density_of_conduction_states_at_300_K_per_cm3": 1.6e+19, "distance_to_the_next_conduction_band_of_its_spin_eV": 0.12, "hole_mass_mₑ": 2.0, "hole_masses_by_direction_mₑ": {"in the ab plane": 2.2, "along c": 1.6}, "hole_density_of_states_mass_mₑ": 2.8, "effective_density_of_valence_states_at_300_K_per_cm3": 1.2e+20, "distance_to_the_next_valence_band_of_its_spin_eV": 0.12}, "structure": {"cell": {"a": 8.267, "c": 18.8}, "sites": [["Ca", "9d", 0.5, 0, 0.5], ["Mn", "3b", 0, 0, 0.5], ["Br", "6c", 0, 0, 0.2505], ["Br", "18h", 0.1577, 0.8423, 0.5818]], "relaxed_in": "r²SCAN+U+rVV10 (U = 1.7 eV on Mn)", "starting_structure": "a calculated one from the Alexandria database"}, "ground_state": {"method": "r²SCAN+U+rVV10", "program": "dft", "energy_above_hull_meV_per_atom": 11, "magnetic_order": "antiferromagnetic"}, "notes_on_the_results": {"notes": ["The magnetic cell is twice as large as the crystal's primitive cell. That folds the bands, so the next band can be the same one, brought from another wavevector.", "The remaining notes are on the crystal's structure and ground state.", "The crystal's relaxation began in space group C2/m with 12 atoms in the primitive cell, and ended within 0.03 Å of the higher symmetry of space group R-3m.", "The spins lie 7.9 Å or more apart and hardly couple, so they would be paramagnetic at all but the lowest temperatures."]}, "run_times": {"this_property": ["r²SCAN+U+rVV10 single point with band energies, 5 runs (24 atoms, 60 k-points, spin-polarised): from 39 s (bands at 25 k-points) to 3.4 min (bands at 320 k-points) on 16 vCPUs, summing to 11 min.", "BoltzTraP2, band interpolation and Boltzmann transport (24 atoms, 14 bands, 421 irreducible k-points): 5 s on 4 vCPUs (AMD EPYC).", "Together these used 2.9 vCPU-hours."]}}